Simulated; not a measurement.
{"formula": "Hg2SO4", "space_group": "P2/c", "property": "lattice thermal conductivity", "of": {"temperature_K": 300}, "method": {"name": "the phonons' Boltzmann equation with three-phonon, four-phonon and isotope scattering, and wave-like tunnelling between branches, on forces from r²SCAN+rVV10", "program": "The DFT code, phono3py 4.13 and FourPhonon 1.3, with our own scripts for the force constants", "known_error": "Our test against measurement left out runs that failed such a check."}, "notes": ["Wavevectors q are in the reciprocal axes of the conventional cell.", "The values leave out spin–orbit coupling.", "The remaining notes are on the crystal's structure and ground state.", "The gap in r²SCAN+rVV10 is typically 20 to 30% too narrow, by our tests."], "caution": "Some of these results are doubtful; see the notes after them.", "structure": {"cell": {"a": 6.309, "b": 4.366, "c": 8.332, "beta": 92.38}, "sites": [["Hg", "4g", 0.3089, 0.061, 0.0267], ["S", "2e", 0, 0.4402, 0.25], ["O", "4g", 0.0025, 0.2343, 0.1043], ["O", "4g", 0.1961, 0.3811, 0.7595]], "relaxed_in": "r²SCAN+rVV10", "starting_structure": "a measured one from the Crystallography Open Database"}, "values": {"conductivity_W_per_m_K": null}, "ground_state": {"method": "r²SCAN+rVV10", "program": "dft", "energy_above_hull_meV_per_atom": 0, "magnetic_order": "none"}, "notes_on_the_results": {"notes": ["The conductivity isn't settled, since much of the heat would pass by tunnelling between modes, which this method overestimates in a crystal of weakly bound layers, chains or molecules.", "The solution itself came to 0.91 W/(m K), as a mean over directions. That and the figures below may be far off, and count as no values. The force constants were fitted to the forces in 100 randomly displaced supercells, with Born charges found by perturbation theory with r²SCAN.", "By direction, the solution came to 1.07 W/(m K) along a, 0.71 along b and 0.95 along c, and its principal values are 0.71, 0.86 and 1.16. The lowest lies along b. The lowest isn't settled, since much of it is tunnelling between modes, which this method overestimates across weakly bound layers or chains.", "The heat capacity is 1.83 MJ/(m³ K). In displacements as large as classical thermal motion's, the cubic forces are 14% of the harmonic ones. The strongest bonds set that figure, which says little of a loosely held atom. Over all the modes, most of which carry little heat, the phonons' widths are on average 6.8% of their frequencies, and would be 2.7% without four-phonon scattering. Four-phonon collisions make 36% of the scattering of those that carry the heat.", "Half of the heat is carried by phonons below 43 cm⁻¹, and nine tenths below 410, in a spectrum that reaches 1219 and whose widest gap runs from 653 to 926. Half is carried by free paths of over 3.3 nm, in modes that hold 3.6% of the heat capacity. Half is carried by phonons that are faster than 1.3 km/s, and half by those that live longer than 3.5 ps. These medians follow whichever modes still carry the heat, so more scattering can raise them.", "By frequency, in steps of 100 cm⁻¹ from zero, the shares of the heat are 72, 11, 4, 0, 4 and 4%, with 3% above 600. By branch, counted from the lowest at each wavevector, the first 6 carry 19, 17, 9, 2, 1 and 1%, and the other 36 together 50%.", "These are the 8 modes with the largest shares of the heat on this mesh of 539 wavevectors, each with its number of equivalent wavevectors, its frequency, speed and lifetime, and their joint share: branch 3 at q = (0, 1/11, 0), ×2, 18 cm⁻¹, 2.4 km/s, 22 ps, 2.5%; branch 1 at q = (0, 0, 1/7), ×2, 9 cm⁻¹, 2.0 km/s, 43 ps, 2.4%; branch 3 at q = (0, 0, 1/7), ×2, 17 cm⁻¹, 2.9 km/s, 20 ps, 2.2%; branch 2 at q = (1/7, 1/11, 0), ×4, 16 cm⁻¹, 1.8 km/s, 18 ps, 1.9%; branch 2 at q = (1/7, 0, 0), ×2, 9 cm⁻¹, 1.3 km/s, 42 ps, 1.6%; branch 1 at q = (0, 1/11, 1/7), ×4, 10 cm⁻¹, 1.2 km/s, 32 ps, 1.5%; branch 1 at q = (1/7, 0, 0), ×2, 9 cm⁻¹, 1.7 km/s, 22 ps, 1.3%; branch 2 at q = (0, 1/11, 1/7), ×4, 11 cm⁻¹, 1.6 km/s, 17 ps, 1.3%. The modes nearest Γ also stand for the longer waves that the mesh misses, so their shares, and those of the lowest frequencies, depend on the mesh. The four-phonon rates are sampled at random, so the lifetime and share of a mode that is scattered mostly that way can be far off.", "It would be 62% higher without four-phonon scattering, 1% higher with one isotope of each element, and 1% lower by relaxation times, which treat every collision as resisting the flow. Tunnelling between modes gives 23% of it, or 0.21 W/(m K), which is left out of the shares of the heat above. Our own correction for the longest sound waves, which phono3py's mesh samples poorly, gives 8% of the conductivity. In grains of 100 nm, whose walls scatter every phonon, it is 0.83 W/(m K), or 91% as much. That includes 0.21 W/(m K) of tunnelling, which was calculated again with the walls' scattering added to the modes' widths. Of the heat in those grains, tunnelling aside, half is carried below 47 cm⁻¹ and nine tenths below 416, and the lowest three branches carry 40%. Tunnelling isn't calculated again for the mean values without four-phonon scattering and with one isotope of each element, but is held at 0.21 W/(m K).", "By the fitted force constants, the lowest optical mode at Γ is 32 cm⁻¹, moving the atoms mostly along b, with 98% of its kinetic energy on Hg; and the lowest mode of the waves that double the cell, at q = (1/2, 0, 0), is 23 cm⁻¹, moving the atoms mostly along c, with 82% of its kinetic energy on Hg and 12% on O. Under 40 cm⁻¹ the fit can be off by tens of cm⁻¹, and can hide a weak instability. A mode can be low because its atoms are heavy, so these shares needn't show which atom is held most loosely.", "At 300 K its phonons are strongly damped. Heat then also shifts their frequencies, which is left out, and can change the value by a third or more. The widths and the four-phonon share may be too high, and the conductivity too low, since the crystal has stiff bonds, with phonons up to 1219 cm⁻¹, and where such bonds swing, as in a molecular ion, this method can overstate four-phonon scattering.", "A separate calculation of its harmonic spectrum, by frozen waves, found no imaginary mode at its own wavevectors."]}, "run_times": {"this_property": ["Drawing of randomly displaced supercells: 2 s on 4 vCPUs (Intel Xeon).", "r²SCAN+rVV10 single point, 92 runs: from 9 s (42 atoms, 2×2×2 k-mesh) to 30 s (70 atoms, 2×2×2 k-mesh) on 16 vCPUs, summing to 22 min.", "r²SCAN+rVV10 single point, 12 runs: from 11 s (42 atoms, 4 k-points) to 34 s (42 atoms, 6 k-points) on 4 vCPUs (AMD EPYC), summing to 4.5 min.", "r²SCAN DFPT permittivity and Born charges with their ground state (14 atoms, 48 k-points, further k-points of its own for the field's response): 35 s on 16 vCPUs (AMD EPYC).", "phono3py and FourPhonon, phonon Boltzmann transport with three-phonon scattering and randomly sampled four-phonon processes, after a fit of force constants to given forces (14 atoms, 539 three-phonon q-points): 5.0 min on 16 vCPUs (Intel Xeon).", "Together these used 7.8 vCPU-hours."]}}